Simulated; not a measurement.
{"formula": "AgPd(IO3)3", "space_group": "P-1", "property": "the band gap in the modified Becke–Johnson potential, a semilocal stand-in for a hybrid", "method": {"name": "the mBJ potential, starting from the crystal as relaxed in r²SCAN", "program": "VASP 6.6.1", "run_in": "mBJ", "in_general": "Tran and Blaha's potential (2009) is made for gaps. It is self-consistent on the ground state's structure and magnetic order, without spin–orbit coupling. In our tests against measured gaps, it erred by 0.2 eV without bias for 29 common s–p semiconductors, where r²SCAN was 0.55 too low. mBJ averaged 0.7 too low for wide-gap insulators, 0.4 for empty d shells and 1.3 for copper(I). Open d shells can be far off. VASP gives the potential and its levels, and our own scripts find the band edges.", "caveats": ["The authors of mBJ fitted its two parameters to the measured band gaps of 23 solids, and this crystal may have been among them."]}, "structure": {"cell": {"a": 7.385, "b": 8.078, "c": 8.519, "alpha": 63.18, "beta": 76.7, "gamma": 82.74}, "sites": [["Ag", "2i", 0.3085, 0.164, 0.1635], ["Pd", "1a", 0, 0, 0], ["Pd", "1b", 0, 0, 0.5], ["I", "2i", 0.2588, 0.6448, 0.7632], ["I", "2i", 0.2815, 0.2054, 0.5992], ["I", "2i", 0.3045, 0.7114, 0.2145], ["O", "2i", 0.0817, 0.2222, 0.7703], ["O", "2i", 0.107, 0.861, 0.7236], ["O", "2i", 0.137, 0.2272, 0.438], ["O", "2i", 0.2198, 0.56, 0.0018], ["O", "2i", 0.2724, 0.9329, 0.014], ["O", "2i", 0.3253, 0.4466, 0.5065], ["O", "2i", 0.3319, 0.828, 0.3469], ["O", "2i", 0.4512, 0.3282, 0.8649], ["O", "2i", 0.4781, 0.764, 0.6874]], "relaxed_in": "r²SCAN", "starting_structure": "a measured one from the Crystallography Open Database"}, "values": {"band_gap_in_mBJ_in_eV": 2.13, "excess_of_the_least_direct_gap_over_the_band_gap_in_mBJ_in_eV": 0.01}, "notes_on_the_results": {"notes": ["Band gap in mBJ, by VASP, on the structure that r²SCAN gave: 2.13 eV, indirect, from the zone-boundary point k = (0, 0.5, 0) to the zone-boundary point k = (0.5, 0, 0.5). The least direct gap is 2.15 eV, at the zone-boundary point k = (0.5, 0, 0.5). Here k is in the reciprocal axes of the conventional cell.", "The potential's strength c, which follows from the cell's mean of |∇ρ|/ρ, is 1.42. Becke and Johnson's own potential has c = 1.", "Band gap in r²SCAN itself, by our DFT code in the ground state: 1.87 eV, indirect, from the zone-boundary point k = (0, 0.5, 0) to the zone-boundary point k = (0.5, 0, 0.5)."]}, "run_times": {"this_calculation": ["VASP, mBJ ground state and band-edge search (28 atoms, 3×3×3 k-mesh): 24 min on 16 vCPUs (AMD EPYC)."]}}